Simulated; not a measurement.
{"formula": "AgZnF5", "space_group": "P-1", "property": "Bader charges", "method": {"name": "r²SCAN, with Bader's analysis of the density", "program": "our DFT code", "known_error": "In our tests on over 100 crystals, our DFT code's and VASP's mean charges of an element differed by 0.01 e in the median, and by about 0.3 e at most, in perchlorates, where our DFT code's match a calculation with all the electrons."}, "notes": ["Sites are numbered by element in the order of the structure's list, and are given only where an element's atoms differ by 0.05 e or more.", "A Bader charge is not an oxidation state: in a salt it's usually smaller, and in an alloy it also counts how the atoms share the space.", "Our own script averages the atoms' charges, and gives any maximum of the density on a bond between two like atoms of a non-metal or metalloid to those atoms.", "The remaining notes are on the crystal's structure and ground state.", "In our tests on oxides and fluorides of Cu or Ag that is beyond divalent, the gap in r²SCAN was typically 45 to 65% narrower than HSE06's, which may itself be too wide."], "structure": {"cell": {"a": 5.007, "b": 6.095, "c": 7.124, "alpha": 100.56, "beta": 88.02, "gamma": 100.27}, "sites": [["Ag", "1a", 0, 0, 0], ["Ag", "1g", 0, 0.5, 0.5], ["Zn", "2i", 0.4795, 0.325, 0.8215], ["F", "2i", 0.2177, 1.0266, 0.7694], ["F", "2i", 0.1797, 0.46, 0.7225], ["F", "2i", 0.2612, 0.8521, 0.0979], ["F", "2i", 0.3127, 0.3729, 0.0825], ["F", "2i", 0.3344, 0.6844, 0.4324]], "relaxed_in": "r²SCAN", "starting_structure": "a calculated one from the Alexandria database"}, "values": {"mean_charges_e": {"Ag": 1.54, "Zn": 1.58, "F": -0.62}, "charges_of_unlike_sites_e": {"F1": -0.59, "F2": -0.59, "F3": -0.61, "F4": -0.75, "F5": -0.59}, "mean_basin_volumes_Å3": {"Ag": 15.5, "Zn": 8.3, "F": 14.8}}, "ground_state": {"method": "r²SCAN", "program": "our DFT code", "energy_above_hull_meV_per_atom": 46, "magnetic_order": "none"}, "notes_on_the_results": {"notes": ["The basins leave out 7% of the cell, where the density is under 0.001 electrons per bohr³."]}, "run_times": {"this_property": ["Our DFT code, r²SCAN single point with Bader charges (14 atoms, 192 k-points): 13 s on 16 vCPUs (AMD EPYC)."]}}